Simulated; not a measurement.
{"title": "Selective deposition: binding and first reactions of BuSH [butanethiol] on bare Rh(111)", "notation": "A star marks what is bound to the surface.", "series": [{"series": "Selective deposition: BuSH [butanethiol] on each surface", "what_changes": "the surface"}, {"series": "Selective deposition: each inhibitor on bare Rh(111)", "what_changes": "the inhibitor"}], "method": {"slab": "The slab was cut from the bulk crystal, with 4 atomic layers. The lowest 2 are held at the bulk's places. For this record DFT relaxed all but the 32 held atoms of the slab's 64 (Rh₆₄), in a periodic cell of 10.71 by 10.71 Å at 120° (0.99 nm²) that is 27.5 Å high.", "dft": "Plane-wave PAW DFT, with a cutoff of 510 eV (around which the plane waves fade out), a 3×3 mesh of k-points centred on Γ, Gaussian smearing of 0.2 eV and a dipole correction. Each gas is one molecule in a box, at the same cutoff. Structures were converged on r²SCAN+rVV10's own forces, to 0.03 eV/Å unless a doubt says otherwise, by our optimiser, in which a learned potential only chooses the next point. Each energy is then a single point with a search for lower electronic states, magnetic ones included. That search keeps the slab's magnetic order. The values in optB88-vdW, rev-vdW-DF2 and RPBE are such single points on r²SCAN+rVV10's structures, and not those methods' own minima or saddles. RPBE has no dispersion term, so can put a state that dispersion binds, as it does a large adsorbed molecule, far too high.", "search_for_poses": "Poses of the whole molecule were proposed by the learned potential PET-MAD-S 1.6.0 and another learned potential, from 240 starts and by brief heating. DFT relaxed 6 of the lowest. The bound state is the lowest that stayed whole, of those and of the reactions' own starts, and a lower one may exist.", "search_for_reactions": "The sorts of reaction were chosen by rule, from the molecule's groups and the face's sites. Each was searched with the potential PET-MAD (PET-MAD-S 1.6, learned from r²SCAN without spin), with D3(BJ) added, from many docked starts at a few sites of each kind and from the lowest poses, by climbing from half-made bonds and by driving them. DFT followed the likeliest paths of the likeliest sorts, going by their tops and by how firmly their products are held. A product is its own path's, and a lower one may lie at another site. A saddle has a negative curvature in DFT, and was followed down on both sides. No barrier was searched for between the gas, the bound state and a path's own start. A lower path, or another reaction altogether, may exist.", "warnings": "The optimiser's points go through the program's interface for dynamics, which can warn of a trajectory's energy whenever the search jumps to an unrelated structure. A real change of electronic state at a given structure shows against its single point, and is then listed as a doubt.", "states": "All of these are r²SCAN+rVV10's, unless a key names another method. An atom's number is its place in the cell, and a bonded neighbour is any atom within about 1.3 times the sum of the covalent radii, which at a saddle can be a mere contact. Energies count from the surface before the step, with any arriving gas far away. An imaginary wavenumber is from DFT's curvature along a direction that the optimiser's model gave, so its size is a lower limit. Atoms' moments are Hirshfeld's. Where a molecule has no bound empty level, its LUMO is a state of its box. A d band's centre is taken from 10 eV below the Fermi level to 5 eV above. The dipole is the whole cell's, and is positive where its positive end is on top. Lists of vibrations hold the other atoms still, and so can give a smaller imaginary one. Positions are those of the molecule and the atoms that hold it, with the vacuum along +z."}, "known_errors": ["This method's transition states missed our check against measurements: r²SCAN+rVV10 put 18 of 19, mostly of small molecules on silicon and metals, lower against the gas than experiments do, and was off by 0.38 eV on average (76% of their mean size, or 3.7 decades in a rate at 250 °C), and rev-vdW-DF2 by 0.30 eV (59%). A second check judged r²SCAN+rVV10's mean errors by pass marks that we fixed beforehand. Its measurements are mostly of small molecules, and its desorptions mostly of weakly bound ones, near 200 K. The 55 free-energy barriers to desorption from metals were 22% off, mostly too high, which passes, but is no better than guessing one value for all (rev-vdW-DF2 was 30% off, mostly too low, and misses). Without Au and Ag r²SCAN+rVV10's error is 32%, which would miss. The 31 on bare oxides and graphite were 18% off, which passes (rev-vdW-DF2 was 29% off, and misses). The 20 prefactors of desorption were 1.5 decades off, mostly too high, which only just passes, but is no better than guessing one value for all. The 16 free-energy barriers to a first reaction on metals were 26% off, mostly too low, which misses (rev-vdW-DF2 was 26% off, mostly too low, and misses). The 14 free-energy barriers to a layer's decomposition on metals were 51% off, mostly too high, which misses, and is no better than guessing one value for all (rev-vdW-DF2 was 50% off, and misses). The worst was four times too high, in a perfect layer that left its fragments no free site, and 3 more layers gave no value. The 10 chances that a precursor reacts at a collision were 4.2 decades off, too high in 8, which misses, and is no better than guessing one value for all (rev-vdW-DF2 was 4.0 decades off, too high in 8, and misses). About half of those references are our estimates from the dose that saturates a face, whereas the calculation is for its best site. The 12 chances that H₂ or CH₄ reacts at a collision with a metal were 1.6 decades off, too high in 12, which passes (rev-vdW-DF2 was 1.0 decades off, too high in 10, and passes). The 43 full layers' densities were 27% off, which misses. On metals the outcome was right for 42 of 43 molecules that react on heating, and 18 of 27 that leave whole, which misses. Another 5 of its slowest cases hadn't ended. No rate was checked for a precursor of Mo, Ru or Hf, on a native oxide, or for any precursor on a layer.", "In r²SCAN+rVV10, 39 bound states moved by 0.02 eV on average (1% of the binding), and by 0.2 eV at most. The tops of 34 fastest reactions moved by 0.11 eV (11% of the barrier): four were lower by 0.1 to 0.5 eV, and three were higher, the worst by 0.8 and 1.2 eV. Once a slower reaction's top fell by 0.5 eV, which made it the fastest. Both searches share their potentials and their rules for sites, so they can miss the same path.", "Outside the rates, energies are electronic ones, extrapolated to no smearing, with no zero-point, thermal or entropy terms and no spin–orbit coupling. They hold for this slab and coverage, and the slab's size wasn't varied for this case.", "The face is one ideal slab, without steps, defects or impurities other than any that its description names, and it carries one such molecule in each cell.", "These are calculated steps on ideal slabs, and no forecast of whether or where a film grows, even where the methods agree. A rule that we built on such steps called 22 of 50 published cases of selective deposition rightly (44%), where always saying “no selectivity” gets 25."], "doubts": ["Some of these results are doubtful; see the notes after them."], "binding": {"value": {"quantity": "adsorption energy, which is negative where it binds. With its sign turned it's the barrier to desorption, if none lies in the way of adsorption", "eV": {"r²SCAN+rVV10": -1.96, "optB88-vdW": -1.62, "rev-vdW-DF2": -1.65, "RPBE": -0.32}, "agreement": "The slab's 3 methods with dispersion agree on the sign, and span 0.34 eV, or 17% of r²SCAN+rVV10's value. RPBE, without dispersion, has the same sign as r²SCAN+rVV10."}, "relaxed_poses_above_the_lowest_in_r²SCAN+rVV10_eV": "0.00 (it reacted), 1.06, 1.07, 1.10, 1.10, 1.11. These are the relaxations' own energies, before any search for a lower magnetic state.", "held_by": "2 bonds between its S and the face's Rh", "shortest_distances_Å": {"its S to the face's Rh": 2.24}, "states": {"the surface alone": {"bonded_neighbours_Å": {"Rh49": "9 Rh at 2.66 to 2.68", "Rh64": "9 Rh at 2.66 to 2.68"}, "bader_charges_e": {"Rh49": -0.05, "Rh64": -0.05}, "moments_muB": {"cell": 0.5, "Rh49": -0.46, "Rh64": -0.46}, "work_function_eV": 5.22, "d_band_centres_from_the_fermi_level_eV": {"Rh49": -1.95, "Rh64": -1.95}, "cell's_moment_by_method_muB": {"r²SCAN+rVV10": 0.5, "rev-vdW-DF2": 0.0, "optB88-vdW": 0.0, "RPBE": 0.0}, "dipole_e_Å": 0.01}, "the free molecule": {"bonded_neighbours_Å": {"S69": "H79 1.34, C68 1.82"}, "bader_charges_e": {"S69": 0.0}, "homo_lumo_gap_eV": {"r²SCAN+rVV10": 5.37}}, "the bound molecule": {"bonded_neighbours_Å": {"Rh49": "S69 2.27, 9 Rh at 2.66 to 2.76", "Rh64": "S69 2.24, 9 Rh at 2.66 to 2.74", "S69": "H79 1.36, C68 1.84, Rh64 2.24, Rh49 2.27"}, "bader_charges_e": {"Rh49": 0.0, "Rh64": 0.0, "S69": 0.02, "sum over the atoms from the gas": 0.11}, "moments_muB": {"cell": 0.87, "Rh49": -0.16, "Rh64": -0.14, "S69": -0.01}, "work_function_eV": 4.03, "dipole_e_Å": 0.66}}, "vibrations": {"method": "r²SCAN+rVV10, harmonic, with imaginary wavenumbers written as negative", "moving_atoms": "C4H10S", "zero_point_energy_less_the_reactants_eV": 0.01, "wavenumbers_per_cm": [3092, 3073, 3065, 3034, 3018, 2990, 2966, 2962, 2880, 2469, 1489, 1484, 1471, 1448, 1422, 1395, 1367, 1322, 1312, 1287, 1233, 1205, 1112, 1083, 1058, 1018, 943, 901, 847, 752, 708, 664, 480, 408, 350, 260, 248, 223, 182, 146, 113, 81, 68, 39, 21]}, "positions_Å": "Rh49 0.03 6.21 12.61; Rh64 -1.35 3.84 12.58; C65 1.02 0.38 16.42; C66 1.37 1.85 16.26; C67 0.16 2.67 15.81; C68 0.54 4.12 15.54; S69 -0.63 4.96 14.39; H70 0.22 0.23 17.15; H71 0.66 -0.03 15.46; H72 1.88 -0.21 16.73; H73 2.16 1.96 15.51; H74 1.77 2.25 17.20; H75 -0.22 2.23 14.88; H76 -0.65 2.61 16.54; H77 1.49 4.18 15.00; H78 0.60 4.74 16.43; H79 -1.55 5.37 15.31"}, "notes_on_the_binding": ["In optB88-vdW the atoms' moments differ much from r²SCAN+rVV10's in the surface alone and the bound molecule.", "In rev-vdW-DF2 the atoms' moments differ much from r²SCAN+rVV10's in the surface alone and the bound molecule.", "In RPBE the atoms' moments differ much from r²SCAN+rVV10's in the surface alone and the bound molecule."], "reactions": [{"sort": "scission of its S–H bond", "equation": "BuSH → SBu* + H*, by S–H scission", "reacting_bonds": {"where_the_path's_search_began": "over one Rh atom", "bonds_to_break": ["S69–H79"], "pairs_that_the_search_drew_together": ["H79–Rh63", "S69–Rh63"]}, "outcome": "One saddle was found on the path. The product has a lower form, which a learned potential found and DFT relaxed, and the way to it wasn't calculated. The reaction energy is that form's.", "values": [{"quantity": "barrier, from the bound molecule to the highest saddle", "eV": {"r²SCAN+rVV10": 0.18, "optB88-vdW": 0.16, "rev-vdW-DF2": 0.17, "RPBE": 0.29}, "agreement": "The slab's 3 methods with dispersion span 0.02 eV, or 11% of r²SCAN+rVV10's value."}, {"quantity": "energy of the highest saddle, from the reactants apart", "eV": {"r²SCAN+rVV10": -1.78, "optB88-vdW": -1.46, "rev-vdW-DF2": -1.48, "RPBE": -0.02}, "agreement": "The slab's 3 methods with dispersion agree on the sign, and span 0.32 eV, or 18% of r²SCAN+rVV10's value."}, {"quantity": "reaction energy with all the products on the surface, from the reactants apart", "eV": {"r²SCAN+rVV10": -3.16, "optB88-vdW": -2.62, "rev-vdW-DF2": -2.73, "RPBE": -1.29}, "agreement": "The slab's 3 methods with dispersion agree on the sign, and span 0.54 eV, or 17% of r²SCAN+rVV10's value. RPBE, without dispersion, has the same sign as r²SCAN+rVV10."}], "notes": ["In the potential, 9 of the 45 paths that were found reached the product with no saddle.", "In optB88-vdW the atoms' moments differ much from r²SCAN+rVV10's in the surface before the step, the path's start, the saddle, the path's end and the settled product.", "In rev-vdW-DF2 the atoms' moments differ much from r²SCAN+rVV10's in the surface before the step, the path's start, the saddle, the path's end and the settled product.", "In RPBE the atoms' moments differ much from r²SCAN+rVV10's in the surface before the step, the path's start, the saddle, the path's end and the settled product."], "states": [{"state": "the path's start", "is": "a minimum", "energy_eV": -1.92, "lengths_Å": {"S69–H79": 1.35, "H79–Rh63": 3.04, "S69–Rh63": 3.56}, "bonded_neighbours_Å": {"Rh63": "9 Rh at 2.64 to 2.70", "S69": "H79 1.35, C68 1.84, Rh59 2.28", "H79": "S69 1.35"}, "bader_charges_e": {"Rh63": -0.07, "S69": 0.09, "H79": -0.01, "sum over the atoms from the gas": 0.15}, "moments_muB": {"cell": 0.82, "Rh63": -0.42, "S69": 0.0, "H79": 0.0}, "work_function_eV": 4.09, "dipole_e_Å": 0.63, "other_bonds_since_the_reactants": "Rh59–S69 formed"}, {"state": "the saddle", "is": "a saddle", "energy_eV": -1.78, "lengths_Å": {"S69–H79": 1.48, "H79–Rh63": 1.83, "S69–Rh63": 2.67}, "imaginary_wavenumber_per_cm": 98, "bonded_neighbours_Å": {"Rh63": "H79 1.83, 9 Rh at 2.66 to 2.74, S69 2.67", "S69": "H79 1.48, C68 1.85, Rh59 2.27, Rh63 2.67", "H79": "S69 1.48, Rh63 1.83"}, "bader_charges_e": {"Rh63": -0.05, "S69": -0.01, "H79": 0.02, "sum over the atoms from the gas": 0.07}, "moments_muB": {"cell": 0.75, "Rh63": -0.26, "S69": -0.02, "H79": 0.0}, "work_function_eV": 4.23, "dipole_e_Å": 0.55, "other_bonds_since_the_reactants": "Rh59–S69 formed"}, {"state": "the path's end", "is": "a minimum", "energy_eV": -3.02, "lengths_Å": {"S69–H79": 3.11, "H79–Rh63": 1.82, "S69–Rh63": 2.3}, "bonded_neighbours_Å": {"Rh63": "H79 1.82, S69 2.30, 9 Rh at 2.68 to 2.79", "S69": "C68 1.85, Rh59 2.26, Rh63 2.30", "H79": "Rh63 1.82, Rh51 1.84, Rh62 1.86"}, "bader_charges_e": {"Rh63": 0.09, "S69": -0.15, "H79": -0.18, "sum over the atoms from the gas": -0.31}, "moments_muB": {"cell": 0.84, "Rh63": -0.14, "S69": 0.0, "H79": 0.0}, "work_function_eV": 4.47, "dipole_e_Å": 0.42, "other_bonds_since_the_reactants": "Rh51–H79, Rh59–S69 and Rh62–H79 formed"}, {"state": "the settled product", "bonded_neighbours_Å": {"Rh63": "S69 2.24, 9 Rh at 2.63 to 2.78", "S69": "C68 1.85, Rh59 2.23, Rh63 2.24, Rh64 2.26", "H79": "Rh50 1.84, Rh62 1.84, Rh61 1.85"}, "bader_charges_e": {"Rh63": 0.02, "S69": -0.22, "H79": -0.2}, "moments_muB": {"cell": 0.91, "Rh63": -0.15, "S69": 0.0, "H79": -0.01}, "work_function_eV": 4.15, "dipole_e_Å": 0.6}], "vibrations_at_its_top": {"method": "r²SCAN+rVV10, harmonic, with imaginary wavenumbers written as negative", "moving_atoms": "C4H10RhS", "zero_point_energy_less_the_reactants_eV": -0.09, "wavenumbers_per_cm": [3095, 3058, 3055, 3030, 3017, 2966, 2921, 2860, 2819, 1515, 1483, 1476, 1462, 1440, 1426, 1392, 1361, 1310, 1304, 1275, 1210, 1196, 1108, 1062, 1048, 1023, 907, 895, 835, 766, 710, 668, 555, 389, 311, 254, 245, 197, 168, 166, 151, 146, 118, 105, 74, 53, 30, -100]}, "positions_Å": {"the saddle": "Rh59 -2.69 1.56 12.60; Rh63 0.03 1.56 12.57; C65 -4.49 -2.62 16.15; C66 -3.08 -2.09 15.99; C67 -3.06 -0.59 15.67; C68 -1.66 -0.08 15.43; S69 -1.67 1.59 14.63; H70 -5.02 -2.12 16.96; H71 -5.07 -2.45 15.23; H72 -4.49 -3.69 16.34; H73 -2.57 -2.62 15.17; H74 -2.49 -2.28 16.90; H75 -3.67 -0.43 14.76; H76 -3.55 -0.02 16.47; H77 -1.10 -0.76 14.76; H78 -1.09 0.03 16.35; H79 -0.21 1.64 14.39", "the settled product": "Rh50 4.04 -0.76 12.53; Rh59 -2.73 1.52 12.55; Rh61 -2.69 6.17 12.53; Rh62 1.33 -0.77 12.53; Rh63 0.05 1.52 12.56; Rh64 -1.34 3.92 12.58; C65 -2.45 -1.89 16.04; C66 -1.63 -0.63 15.83; C67 -2.42 0.63 16.12; C68 -1.65 1.93 15.92; S69 -1.36 2.28 14.13; H70 -2.79 -1.98 17.08; H71 -3.34 -1.89 15.40; H72 -1.87 -2.79 15.80; H73 -1.27 -0.61 14.78; H74 -0.72 -0.66 16.44; H75 -3.33 0.65 15.50; H76 -2.76 0.61 17.17; H77 -0.66 1.92 16.38; H78 -2.21 2.80 16.27; H79 2.69 -1.54 13.50"}}, {"sort": "scission of one of its C–H bonds", "equation": "BuSH → C₄H₉S* + H*, by C–H scission", "reacting_bonds": {"where_the_path's_search_began": "at a C bonded to two C and two H, with the molecule's H brought to a Rh atom bonded to nine Rh, and its C to a Rh atom bonded to nine Rh", "bonds_to_break": ["C67–H75"], "pairs_that_the_search_drew_together": ["H75–Rh54", "C67–Rh49"]}, "outcome": "One saddle was found on the path. The product has a lower form, which a learned potential found and DFT relaxed, and the way to it wasn't calculated. The reaction energy is that form's.", "doubts": ["Some of these results are doubtful; see the notes after them."], "values": [{"quantity": "barrier, from the bound molecule to the highest saddle", "eV": {"r²SCAN+rVV10": 0.71, "optB88-vdW": 0.72, "rev-vdW-DF2": 0.69, "RPBE": 0.98}, "agreement": "The slab's 3 methods with dispersion span 0.03 eV, or 4% of r²SCAN+rVV10's value."}, {"quantity": "energy of the highest saddle, from the reactants apart", "eV": {"r²SCAN+rVV10": -1.25, "optB88-vdW": -0.9, "rev-vdW-DF2": -0.96, "RPBE": 0.66}, "agreement": "The slab's 3 methods with dispersion agree on the sign, and span 0.35 eV, or 28% of r²SCAN+rVV10's value. RPBE, without dispersion, has the opposite sign to r²SCAN+rVV10."}, {"quantity": "reaction energy with all the products on the surface, from the reactants apart", "eV": {"r²SCAN+rVV10": -1.89, "optB88-vdW": -1.49, "rev-vdW-DF2": -1.53, "RPBE": 0.18}, "agreement": "The slab's 3 methods with dispersion agree on the sign, and span 0.40 eV, or 21% of r²SCAN+rVV10's value. RPBE, without dispersion, has the opposite sign to r²SCAN+rVV10."}], "notes": ["In optB88-vdW the atoms' moments differ much from r²SCAN+rVV10's in the surface before the step, the path's start, the saddle, the path's end and the settled product.", "In rev-vdW-DF2 the atoms' moments differ much from r²SCAN+rVV10's in the surface before the step, the path's start, the saddle, the path's end and the settled product.", "In RPBE the atoms' moments differ much from r²SCAN+rVV10's in the surface before the step, the path's start, the saddle, the path's end and the settled product."], "states": [{"state": "the saddle", "is": "a saddle", "energy_eV": -1.25, "lengths_Å": {"C67–H75": 1.55, "H75–Rh54": 1.63, "C67–Rh49": 3.58}, "imaginary_wavenumber_per_cm": 900, "bonded_neighbours_Å": {"Rh49": "S69 2.27, 9 Rh at 2.68 to 2.74", "Rh54": "H75 1.63, C67 2.25, 9 Rh at 2.69 to 2.76", "C67": "H76 1.10, C68 1.51, C66 1.53, Rh54 2.25", "H75": "Rh54 1.63"}, "bader_charges_e": {"Rh49": 0.01, "Rh54": 0.05, "C67": -0.1, "H75": 0.0, "sum over the atoms from the gas": 0.09}, "moments_muB": {"cell": 1.05, "Rh49": -0.12, "Rh54": -0.12, "C67": 0.0, "H75": 0.0}, "work_function_eV": 4.03, "dipole_e_Å": 0.66, "other_bonds_since_the_reactants": "Rh49–S69 formed"}, {"state": "the settled product", "bonded_neighbours_Å": {"Rh49": "S69 2.27, 9 Rh at 2.68 to 2.74", "Rh54": "C67 2.10, 9 Rh at 2.66 to 2.78", "C67": "H76 1.10, C68 1.52, C66 1.53, Rh54 2.10", "H75": "Rh51 1.81, Rh50 1.83, Rh55 1.87"}, "bader_charges_e": {"Rh49": 0.01, "Rh54": 0.08, "C67": -0.07, "H75": -0.2}, "moments_muB": {"cell": 1.09, "Rh49": -0.11, "Rh54": -0.14, "C67": 0.01, "H75": 0.0}, "work_function_eV": 4.19, "dipole_e_Å": 0.57}], "notes_on_the_results": {"doubts": ["Another proposed path, which might be lower, came to nothing in DFT. It reacted in another way first."]}}], "other_sorts_that_were_searched": [{"sort": "scission of its C–S bond", "equation": "BuSH → SH* + C₄H₉*", "outcome": "The potential ranked it behind those above, so DFT didn't follow it."}], "rates": {"about": "Rates are by transition-state theory, from each named method's energies on r²SCAN+rVV10's structures, with a value for each temperature. The spread is the range of the methods' logarithms. rev-vdW-DF2 and optB88-vdW are close kin, so their agreement shows little. Gases are ideal, with their translation, rigid rotation, symmetry number and spin. Calculated vibrations are r²SCAN+rVV10's harmonic ones, of the whole molecule and of the surface's light atoms that it engages. A small imaginary one counts as real, and any under 50 cm⁻¹ is raised to that. Estimated vibrations come from a rule of ours, which turns a gas's rigid motions into soft vibrations and is fitted to calculated ones, so their prefactors are only typical ones. On 919 calculated states, most of them outside that fit, it misses the free energy's thermal part by 12% on average (about 13-fold in a rate at 280 °C), and by far more with bulky ligands, so it's shifted to match a like calculated state where there is one. Every site is taken to cover 0.2 nm², to match the calculated one, to ignore its neighbours and to trap each molecule that strikes it while it's empty. Desorption follows from that by detailed balance. “At once” marks a constant over kT/h, about 10¹³ s⁻¹, where this theory fails and no spread is given. A reaction's rate is how fast an unreacted site is converted for good, if that were its only reaction. A product can fall back until its by-product leaves, or until a further step uses it up, which is assumed to take a second. Only the time that a site spends unreacted is counted, so a rate can exceed that step's. An H atom that splits off an arriving molecule on a metal is assumed not to return. The rate includes the wait for a molecule, so it can't exceed the collisions, and methods that all reach that limit may still differ on the barrier. Tunnelling, other conformers and a weakly bound molecule's free gliding are left out, so the spread isn't the whole error. These are single steps on an ideal face, and not rates of growth.", "celsius": [150, 250, 350, 450], "gas_pressure_Pa": 10, "log10_collisions_with_a_site_per_second": [4.4, 4.4, 4.3, 4.3], "the_whole_molecule": {"vibrations": "calculated", "entropy_of_adsorption_J_per_mol_K_at_250_C_and_1_bar": -189, "desorption": {"log10_prefactor_per_second_at_250_C": 18.0, "arrhenius_activation_energy_eV_at_250_C": {"r²SCAN+rVV10": 1.89, "rev-vdW-DF2": 1.58, "optB88-vdW": 1.55}, "log10_rate_constant_per_second": {"r²SCAN+rVV10": [-4.5, -0.1, 2.8, 4.8], "rev-vdW-DF2": [-0.8, 2.8, 5.2, 7.0], "optB88-vdW": [-0.4, 3.1, 5.5, 7.2], "spread": [4.1, 3.2, 2.7, 2.4]}}, "log10_share_of_sites_taken_if_it_did_not_react": {"r²SCAN+rVV10": [0.0, 0.0, 0.0, -0.6], "rev-vdW-DF2": [0.0, 0.0, -0.9, -2.7], "optB88-vdW": [0.0, 0.0, -1.2, -2.9], "spread": [0.0, 0.0, 1.2, 2.3]}}, "reactions": [{"equation": "BuSH → SBu* + H*, by S–H scission", "vibrations": "calculated", "over_its_transition_state_from_the_bound_molecule": {"log10_prefactor_per_second_at_250_C": 12.6, "arrhenius_activation_energy_eV_at_250_C": {"r²SCAN+rVV10": 0.1, "rev-vdW-DF2": 0.09, "optB88-vdW": 0.07}, "log10_rate_constant_per_second": {"r²SCAN+rVV10": [11.4, 11.6, 11.8, 11.9], "rev-vdW-DF2": [11.5, 11.7, 11.9, 12.0], "optB88-vdW": [11.7, 11.9, 12.0, 12.1], "spread": [0.3, 0.3, 0.2, 0.2]}}, "log10_reverse_rate_constant_per_second": {"r²SCAN+rVV10": [-3.5, -0.3, 1.8, 3.4], "rev-vdW-DF2": [-1.9, 1.0, 2.9, 4.3], "optB88-vdW": [-0.7, 1.9, 3.7, 5.0], "spread": [2.8, 2.2, 1.9, 1.6]}, "log10_chance_that_a_colliding_molecule_reacts_before_it_leaves": {"r²SCAN+rVV10": [0.0, 0.0, 0.0, 0.0], "rev-vdW-DF2": [0.0, 0.0, 0.0, 0.0], "optB88-vdW": [0.0, 0.0, 0.0, 0.0], "spread": [0.0, 0.0, 0.0, 0.0]}, "log10_rate_per_site_per_second_if_it_were_the_only_reaction": {"r²SCAN+rVV10": [4.4, 4.4, 4.3, 4.3], "rev-vdW-DF2": [4.4, 4.4, 4.3, 4.3], "optB88-vdW": [4.4, 4.4, 4.3, 4.3], "spread": [0.0, 0.0, 0.0, 0.0]}}, {"equation": "BuSH → C₄H₉S* + H*, by C–H scission", "note": "By r²SCAN+rVV10 at 150 °C its H could return within a second, so its rate holds only if that H is carried off.", "vibrations": "calculated and estimated", "over_its_transition_state_from_the_bound_molecule": {"log10_prefactor_per_second_at_250_C": 12.6, "log10_rate_constant_per_second": {"r²SCAN+rVV10": [5.8, 7.1, 8.0, 8.6], "rev-vdW-DF2": [6.1, 7.3, 8.2, 8.8], "optB88-vdW": [5.7, 7.0, 7.9, 8.6], "spread": [0.4, 0.3, 0.3, 0.2]}}, "log10_rate_per_site_per_second_if_it_were_the_only_reaction": {"r²SCAN+rVV10": [4.4, 4.4, 4.3, 4.3], "rev-vdW-DF2": [4.4, 4.4, 4.3, 4.3], "optB88-vdW": [4.4, 4.4, 4.3, 4.3], "spread": [0.0, 0.0, 0.0, 0.0]}}]}, "notes_on_the_results": {"doubts": ["In r²SCAN+rVV10 this slab is slightly lower with weak magnetic moments, which are probably an artefact of the functional."]}, "run_times": ["placing of the adsorbate's starts, by geometry alone: 3 s on 4 vCPUs (AMD EPYC).", "relaxations with a learned potential, and not DFT, 2 runs (79 atoms): 1 to 41 s each on one shared H100.", "anneals by molecular dynamics, and relaxations with a learned potential, and not DFT, 3 runs (79 atoms): 48 to 59 s each on one shared H100.", "search for poses with the learned potential PET-MAD-S 1.6.0 and D3 (79 atoms): 911 s on 16 vCPUs (AMD EPYC).", "r²SCAN+rVV10 relaxation, with the learned potential PET-MAD choosing the steps (64 atoms): 105 s on 16 vCPUs (AMD EPYC).", "r²SCAN+rVV10 single point, with a search for lower electronic states (64 atoms): 2,342 s on 16 vCPUs (Intel Xeon).", "r²SCAN+rVV10 relaxation, with the learned potential PET-MAD choosing the steps, 9 runs (64 to 79 atoms): 381 to 1,136 s each on 32 vCPUs (AMD EPYC, Intel Xeon).", "r²SCAN+rVV10 single point, with a search for lower electronic states, 10 runs (64 to 79 atoms): 295 to 1,056 s each on 32 vCPUs (AMD EPYC, Intel Xeon).", "r²SCAN+rVV10 relaxation of a molecule in the DFT code, with the learned potential PET-MAD choosing the steps (15 atoms): 24 s on 8 vCPUs (AMD EPYC).", "r²SCAN+rVV10 single point of a molecule in the DFT code, with a search for lower electronic states (15 atoms): 36 s on 8 vCPUs (AMD EPYC).", "search for the step's paths with the learned potential PET-MAD and D3(BJ), 3 runs (79 atoms): 1,419 to 2,695 s each on 16 vCPUs (AMD EPYC).", "r²SCAN+rVV10 search for saddles and their ends in the DFT code, with the learned potential PET-MAD choosing the steps, 2 runs (79 atoms): 5,636 to 20,508 s each on 32 vCPUs (AMD EPYC, Intel Xeon).", "rev-vdW-DF2 single point, with a search for lower electronic states, 4 runs (64 to 79 atoms): 167 to 397 s each on 32 vCPUs (AMD EPYC, Intel Xeon).", "optB88-vdW single point, with a search for lower electronic states, 4 runs (64 to 79 atoms): 216 to 604 s each on 32 vCPUs (AMD EPYC, Intel Xeon).", "RPBE single point, with a search for lower electronic states, 4 runs (64 to 79 atoms): 116 to 372 s each on 32 vCPUs (AMD EPYC, Intel Xeon).", "rev-vdW-DF2 single point of a molecule in the DFT code, with a search for lower electronic states (15 atoms): 18 s on 8 vCPUs (AMD EPYC).", "optB88-vdW single point of a molecule in the DFT code, with a search for lower electronic states (15 atoms): 19 s on 8 vCPUs (AMD EPYC).", "RPBE single point of a molecule in the DFT code, with a search for lower electronic states (15 atoms): 11 s on 8 vCPUs (AMD EPYC).", "rev-vdW-DF2 single points on 3 structures in the DFT code, with a search for lower electronic states, 2 runs (79 atoms): 1,379 to 1,415 s each on 32 vCPUs (Intel Xeon).", "optB88-vdW single points on 3 structures in the DFT code, with a search for lower electronic states, 2 runs (79 atoms): 493 to 1,122 s each on 32 vCPUs (AMD EPYC, Intel Xeon).", "RPBE single points on 3 structures in the DFT code, with a search for lower electronic states, 2 runs (79 atoms): 334 to 730 s each on 32 vCPUs (AMD EPYC, Intel Xeon).", "r²SCAN+rVV10 force constants by finite differences in the DFT code, 7 runs (64 to 79 atoms): 705 to 5,633 s each on 32 vCPUs (AMD EPYC, Intel Xeon).", "r²SCAN+rVV10 force constants by finite differences in the DFT code (15 atoms): 335 s on 8 vCPUs (AMD EPYC)."]}